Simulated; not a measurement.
{"material": "A free film of tetragonal (P4₂/nmc) HfO2 with (112) faces, 8 layers of cations thick, at -1.5% biaxial strain, bare", "series": ["A free film of tetragonal (P4₂/nmc) HfO2 with (112) faces, 8 layers of cations thick, bare. What changes is the strain.", "A free film of HfO2 with faces that come from the fluorite cube's {110}, 8 layers of cations thick, at -1.5% biaxial strain, bare. What changes is the phase and its face.", "A free film of a compound in the phase tetragonal (P4₂/nmc) with (112) faces, 8 layers of cations thick, at -1.5% biaxial strain, bare. What changes is the compound."], "method": "Plane-wave PAW DFT in VASP 6.6.1, with static nuclei and a 600 eV cutoff, on a neutral periodic film of Hf16O32 with 14 Å of vacuum and a dipole correction. It was cut from the crystal's r²SCAN+rVV10 structure (indexed on a cell of 3.565, 3.565 and 5.157 Å at 90.0°, 90.0° and 90.0°), with a face of 4.966 × 7.104 Å at 90.0°. Energies are on a 2×1 k-mesh that is shifted off Γ. Levels are on a 2×2 one with Γ, which can miss a band's edge, and so are HSE06's energies, as differences from r²SCAN+rVV10's. One-shot HSE06 is HSE06's energy and levels on r²SCAN+rVV10's orbitals, without self-consistency. There is no vibrational energy, substrate or electrode. The learned potential PET-MAD, with an electrostatic term of ours, relaxed 229 arrangements of a face on 1 cut between the layers of cations, with the inside held, and then 46 whole films. It also relaxed 25 starts made from the forms that like films take at another thickness or strain, in a smaller cell or in a like compound. With steps from PET-MAD, r²SCAN+rVV10 relaxed 5 structures, and this is the lowest that keeps the phase. The others ended -0.09, -0.09, -0.09 and -0.17 eV from it. One that only DFT keeps may have little or no barrier against leaving its phase. No larger cell was searched, and no other phase unless this film or a like one fell into it. Every atom was free, with no symmetry. The other functionals' values are single points on that structure and on its crystal's. By our own marks, a film keeps its phase if at most a twentieth of its middle layers' bonds break, as few are new, and as vectors they lie within 0.3 Å of the crystal's on average, and keep 40% of the differences between their lengths. A bond that moves by over 1.2 Å counts as broken.", "known_errors": ["r²SCAN+rVV10's bare surface energies, as means over Wulff shapes, against 17 measured on oxides, nearly all by calorimetry on powders: 28% off on average (our mark is 25%), and 7 are too large in size; the changes between them are 79% off (mark 50%), and 37 of 49 go the right way. This missed our marks. The measurements disagree too: monoclinic ZrO2 has 3.45 J/m² by its heat of solution (Radha et al., 2009), and 1.93 by that of adsorbing water (Drazin and Castro, 2015).", "r²SCAN+rVV10's shifts of the outer atoms, against 18 from diffraction on TiO2, Al2O3, MgO and ZnO: 64% off on average (our mark is 40%), and 12 are too large in size; 16 of 18 have the right sign. This missed our marks.", "The crystals' ionisation energies in HSE06, one-shot or self-consistent, against 9 from photoemission on oxides and GaN: 7% off on average (our mark is 10%), and 3 are too large in size; the changes between them are 71% off (mark 50%), and 24 of 27 go the right way. This missed our marks.", "A search with twice the effort, from another seed, found a lower form, by over 0.02 J/m², in 0 of 40 bare films that keep their phase. The largest gain was 0.00 J/m², or 0% of their mean surface energy.", "The records give the forms so found, but a film with no such start may have missed as much.", "In PBEsol, Quantum ESPRESSO's energies for each area differ from VASP's by 1.1% on average, in 82 of our bare films.", "On average over the 348 of our bare HfO2 films that had both, one-shot HSE06 differs from self-consistent HSE06 by 0.3% in the energy for each area, +0.05 eV (+0.6%) in the ionisation energy and +0.13 eV (+2.5%) in the gap.", "Another code, our DFT code, with its own PAW files, puts the polar, antipolar and tetragonal crystals' r²SCAN+rVV10 energies over the monoclinic's within 2.1 meV per cation of VASP's, and within 3.5%."], "doubts": ["Some of these results are doubtful; see the notes after them."], "thickness_at_the_crystal's_density_nm": 1.47, "r²SCAN+rVV10_phase": "Of the 96 bonds that its middle has as cut, it has broken 4, and it has made 0 new. As vectors they lie 0.26 Å from the crystal's, and have 95% of the differences between their lengths. The coordination there is 6.7. So it keeps its phase. It is only metastable, as another film that was found lies 0.17 eV a cell (11 meV per cation) lower in r²SCAN+rVV10, at the same lattice. Of the 96 bonds that that one's middle has as cut, it has broken 14, and it has made 0 new. As vectors they lie 0.49 Å from the crystal's, and have 153% of the differences between their lengths. The coordination there is 6.2. So it has left its phase, as it was cut. Of the compound's crystals that we calculated, each turned and strained to fit, the nearest to its middle is non-polar orthorhombic (Pbcn), with the atoms a root-mean-square 0.31 Å off, and the next is tetragonal (P4₂/nmc), at 0.36 Å. That is no close fit.", "energies": {"about": "The film's energy over that of its crystal under the same strain, for the area of its two faces, so it's their mean.", "surface_energy_J_per_m2": {"r²SCAN+rVV10": 2.015, "r²SCAN": 1.74, "PBEsol": 1.635, "LDA": 1.914, "one-shot HSE06": 1.602, "HSE06": 1.6, "spread_as_percent_of_the_main_value": 21}, "the_compound's_usual_phase": "monoclinic (P2₁/c)", "the_film's_energy_over_that_phase's_crystal_meV_per_cation": {"r²SCAN+rVV10": 698.3, "r²SCAN": 646.2, "PBEsol": 599.5, "LDA": 641.4, "one-shot HSE06": 612.4, "HSE06": 610.7}, "its_own_crystal's_part_of_that_meV_per_cation": {"r²SCAN+rVV10": 143.6, "r²SCAN": 167.3, "PBEsol": 149.5, "LDA": 114.7, "one-shot HSE06": 171.3, "HSE06": 170.3}}, "r²SCAN+rVV10_stress": {"about": "The film's stress beyond its crystal's, as the mean of its two faces. It's positive where a face would shrink, and x is along the cell's first axis.", "surface_stress_N_per_m": {"xx": -2.16, "yy": 8.64, "xy": -0.2}, "the_crystal's_own_GPa": {"xx": -8.02, "yy": -2.49, "xy": 0.04}}, "levels_eV": {"the_top's_vacuum_over_the_bottom's": {"r²SCAN+rVV10": 0.0, "r²SCAN": 0.0, "PBEsol": 0.0, "LDA": 0.0, "HSE06": 0.0}, "about_the_edges": "Against the vacuum beside each face. The film's own edges are its last filled and first empty levels, wherever in the film they lie. The crystal's edges are those of the bulk, placed by the mean potential at the middle layers' cations, so they leave out surface states and confinement.", "the_film's_own_edges": {"r²SCAN+rVV10": {"top": {"ionisation_energy": 6.2, "electron_affinity": 2.28}, "bottom": {"ionisation_energy": 6.2, "electron_affinity": 2.28}, "gap": 3.92}, "one-shot HSE06": {"top": {"ionisation_energy": 6.96, "electron_affinity": 1.77}, "bottom": {"ionisation_energy": 6.95, "electron_affinity": 1.77}, "gap": 5.18}, "HSE06": {"top": {"ionisation_energy": 6.9, "electron_affinity": 1.85}, "bottom": {"ionisation_energy": 6.9, "electron_affinity": 1.85}, "gap": 5.05}}, "the_crystal's_edges": {"r²SCAN+rVV10": {"top": {"ionisation_energy": 7.32, "electron_affinity": 2.14}, "bottom": {"ionisation_energy": 7.32, "electron_affinity": 2.14}, "gap": 5.17}, "one-shot HSE06": {"top": {"ionisation_energy": 8.04, "electron_affinity": 1.68}, "bottom": {"ionisation_energy": 8.03, "electron_affinity": 1.68}, "gap": 6.35}, "HSE06": {"top": {"ionisation_energy": 8.03, "electron_affinity": 1.77}, "bottom": {"ionisation_energy": 8.02, "electron_affinity": 1.77}, "gap": 6.25}}}, "r²SCAN+rVV10_structure": {"about": "Coordinations are Hoppe's effective ones, with their weighted bond lengths. An anion's charge is Bader's, with its hydrogens'. A face's anions are those down to 1.2 Å under its outer layer of cations.", "space_group_within_0.05_A": "P-1", "its_cut_leaves_two_like_faces": true, "the_crystal": {"coordination": 6.8, "bond_A": 2.134, "bader_charge_e": 2.67, "anions": ["8 O on 4 cations at 2.20 Å, -1.33 e"]}, "layers_of_cations_from_the_top": {"coordination": [5.3, 6.2, 7.1, 6.3, 6.3, 7.1, 6.2, 5.3], "bond_A": [2.088, 2.1, 2.152, 2.112, 2.112, 2.152, 2.099, 2.088], "bader_charge_e": [2.6, 2.63, 2.68, 2.66, 2.66, 2.68, 2.63, 2.6]}, "spacings_between_them_A": [1.564, 1.954, 1.862, 1.817, 1.862, 1.954, 1.564], "their_changes_from_the_crystal's_percent": [-14.8, 6.5, 1.4, -1.0, 1.4, 6.4, -14.8], "each_face's_anions_and_any_foreign_ones_inside": {"top": ["2 O on 2 cations at 2.04 Å, -1.27 e", "2 O on 3 cations at 2.10 Å, -1.30 e"], "bottom": ["2 O on 2 cations at 2.04 Å, -1.27 e", "2 O on 3 cations at 2.10 Å, -1.30 e"]}, "cell_A": [[4.966, 0.0, 0.0], [0.0, 7.104, 0.0], [0.0, 0.0, 28.2]], "fractional_positions": {"O": "0.8450 0.0800 0.7509; 0.2948 0.6233 0.7376; 0.8141 0.5609 0.7267; 0.2946 0.0691 0.7198; 0.7499 0.8567 0.6702; 0.7635 0.2843 0.6650; 0.2615 0.3591 0.6638; 0.2444 0.7962 0.6570; 0.6899 0.5875 0.6079; 0.1790 0.0862 0.6072; 0.6933 0.0460 0.5915; 0.1705 0.5591 0.5843; 0.7168 0.3374 0.5396; 0.2300 0.8515 0.5394; 0.7356 0.7894 0.5282; 0.2222 0.2863 0.5274; 0.2771 0.5898 0.4726; 0.7635 0.0866 0.4718; 0.2691 0.0245 0.4605; 0.7824 0.5387 0.4604; 0.3285 0.3169 0.4157; 0.8056 0.8301 0.4085; 0.3200 0.7898 0.3928; 0.8090 0.2886 0.3921; 0.2546 0.0798 0.3429; 0.2375 0.5169 0.3361; 0.7356 0.5917 0.3350; 0.7491 0.0193 0.3298; 0.2044 0.8069 0.2802; 0.6849 0.3152 0.2733; 0.2041 0.2528 0.2624; 0.6540 0.7961 0.2491", "Hf": "0.0305 0.8368 0.7232; 0.0143 0.3046 0.7227; 0.5182 0.5824 0.6781; 0.4693 0.0740 0.6569; 0.9708 0.8178 0.5985; 0.9598 0.3251 0.5979; 0.4709 0.5658 0.5370; 0.4964 0.0706 0.5274; 0.0027 0.8054 0.4726; 0.0281 0.3102 0.4630; 0.5391 0.5509 0.4021; 0.5282 0.0582 0.4014; 0.0296 0.8020 0.3431; 0.9807 0.2937 0.3219; 0.4847 0.5714 0.2772; 0.4685 0.0393 0.2768"}}, "notes_on_the_results": {"doubts": ["No barrier towards the lower film was calculated, so this one may only rest on a shoulder on the way there."]}, "run_times": ["a crystal's r²SCAN+rVV10 relaxation in VASP, with steps from PET-MAD, 7 runs (12 atoms): 264 to 519 s each on 8 vCPUs (AMD EPYC).", "a search of the faces with the learned potential PET-MAD, 2 runs (48 atoms): 238 to 321 s each on 16 vCPUs (AMD EPYC).", "a film's r²SCAN+rVV10 relaxation in VASP, with steps from PET-MAD, 7 runs (48 atoms): 257 to 2,209 s each on 16 vCPUs (AMD EPYC, Intel Xeon).", "relaxations with the learned potential PET-MAD, 3 runs (48 atoms): 107 to 152 s each on 8 vCPUs (AMD EPYC, Intel Xeon).", "a film's single points in VASP, in r²SCAN+rVV10, r²SCAN, PBEsol and the LDA, with Bader's charges by critic2 (48 atoms): 485 s on 16 vCPUs (AMD EPYC).", "a film's one-shot HSE06 single point in VASP, after one in r²SCAN+rVV10 (48 atoms): 682 s on 16 vCPUs (AMD EPYC).", "a film's HSE06 single point in VASP, after one in r²SCAN+rVV10 (48 atoms): 5,089 s on 32 vCPUs (AMD EPYC).", "a crystal's single points in VASP, in r²SCAN+rVV10, r²SCAN, PBEsol and the LDA, with Bader's charges by critic2, 3 runs (12 atoms): 162 to 288 s each on 8 vCPUs (AMD EPYC, Intel Xeon).", "a crystal's one-shot HSE06 single point in VASP, after one in r²SCAN+rVV10, 4 runs (12 atoms): 135 to 189 s each on 8 vCPUs (AMD EPYC).", "a crystal's HSE06 single point in VASP, after one in r²SCAN+rVV10, 4 runs (12 atoms): 583 to 984 s each on 32 vCPUs (AMD EPYC, Intel Xeon).", "a crystal's r²SCAN+rVV10 relaxation in VASP, with steps from PET-MAD, 3 runs (12 to 24 atoms): 415 to 482 s each on 16 vCPUs (AMD EPYC).", "a crystal's single points in VASP, in r²SCAN+rVV10, r²SCAN, PBEsol and the LDA, with Bader's charges by critic2 (12 atoms): 176 s on 16 vCPUs (AMD EPYC)."]}